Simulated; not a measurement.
{"formula": "CsLaPo2", "space_group": "R-3m", "property": "orbital make-up of the electronic states", "method": {"name": "r²SCAN+rVV10, with Löwdin's projections of the states", "program": "our DFT code", "known_error": "In our tests on 61 crystals, our DFT code and VASP agreed within 0.05 eV on a centre and 1 point on a share nine times in ten, but another choice of orbitals often changes a share by 10 to 60% of itself, and typically moves a centre by 0.1 eV, or by 0.3 for an early metal's d and 0.7 for a metal's p."}, "notes": ["Our DFT code projects the states on free atoms' orbitals, made orthogonal by Löwdin's method, and our own script averages over energy, so counts and shares are approximate.", "A shell's centre is the mean energy of the middle 80% of its filled states, over all its element's atoms, and its marks are the means around their 10% and 90% points. Its count includes its share of the bonds, so a formally empty shell has one too.", "Energies are from the valence-band top, and states are counted down to −12 eV, or −17 for Cs 5p, La 5d and Po 6p. A shell may have gaps between its marks, so its centre is a mean and needn't be a level. Weight in a distant band can pull a mark far out, and the centre too.", "The shares of the highest filled and the lowest empty state are means over any states that are degenerate with them. Those within 0.3 eV can differ, since a flatter band nearby can outweigh that state.", "The rest of the states lies in shells that aren't named, such as most elements' outer s, or in no orbital, as between the atoms. Most metals' empty p shells aren't projected on, so their neighbours' counts and shares take in part of that weight.", "The empty d shell of Cs isn't projected on, so the other atoms' shares take in part of that weight.", "The d shell of La is wide enough to take in part of the neighbours' states, so its weight in the filled states can be too high.", "The f shell of La is empty in the free atom, so its count is mixed in from other states, and its weight in the filled states depends much on the projection.", "r²SCAN puts the empty f levels of La too low, so their share of the lowest empty states can be too high.", "These states are calculated without spin–orbit coupling, which would split Cs 5p and Po 6p.", "The remaining notes are on the crystal's structure and ground state.", "Nearly all the compounds of Po from which the hull is built are copies of like elements' compounds, so a missing competing phase is likelier than usual.", "Without spin–orbit coupling, the gap in r²SCAN+rVV10 of a compound of Pb, Bi or Po can be far wider than the real one, as it is in PbTe and Bi₂Te₃.", "With spin–orbit coupling a gap in r²SCAN+rVV10 is usually too narrow, so it needn't be nearer the real one than the gap without."], "structure": {"cell": {"a": 4.815, "c": 27.084}, "sites": [["Cs", "3a", 0, 0, 0], ["La", "3b", 0, 0, 0.5], ["Po", "6c", 0, 0, 0.2338]], "relaxed_in": "r²SCAN+rVV10", "starting_structure": "a guess, made by putting other elements into another crystal's structure, with its cell estimated from like compounds, by learned potentials and a fit to DFT's volumes"}, "values": {"filled_shells": {"Cs 5p": {"electrons_per_atom": 6.0, "centre_eV": -8.59, "lower_mark_eV": -8.8, "upper_mark_eV": -8.5}, "La 5d": {"electrons_per_atom": 1.8, "centre_eV": -1.66, "lower_mark_eV": -7.8, "upper_mark_eV": -0.9}, "La 4f": {"electrons_per_atom": 0.2, "centre_eV": -0.68, "lower_mark_eV": -2.1, "upper_mark_eV": -0.3}, "Po 6p": {"electrons_per_atom": 4.8, "centre_eV": -1.23, "lower_mark_eV": -2.1, "upper_mark_eV": -0.5}}, "shares_within_0.3_eV_of_the_valence_band_top_percent": {"Po 6p": 87, "La 4f": 7, "La 5d": 3, "the rest": 3}, "shares_within_0.3_eV_of_the_conduction_band_bottom_percent": {"La 5d": 70, "Po 6p": 6, "La 4f": 4, "the rest": 20}, "shares_of_the_highest_filled_state_percent": {"Po 6p": 89, "La 4f": 10, "the rest": 1}, "shares_of_the_lowest_empty_state_percent": {"La 5d": 73, "Po 6p": 4, "the rest": 23}}, "ground_state": {"method": "r²SCAN+rVV10", "program": "our DFT code", "energy_above_hull_meV_per_atom": 0, "magnetic_order": "none"}, "notes_on_the_results": {"notes": ["The highest energy at which Cs 5p holds most of the states is −8.44 eV, and the next band begins 5.85 eV above that."]}, "run_times": {"this_property": ["Our DFT code, r²SCAN+rVV10 single point with density of states (4 atoms, 6×6×6 k-mesh, 14×14×14 k-mesh for the density of states): 17 s on 16 vCPUs (Intel Xeon)."]}}